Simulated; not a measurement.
{"molecule": "WSF2", "what": "The cross section and rate for the ionisation of difluorosulfidotungsten by electrons, with its polarisability, in the gas", "formula": "F2SW", "about": "Each species is calculated as one molecule in vacuum, in its lowest form found. Molecules are chosen to fill series, and some have never been made.", "series": ["The ions of WSFₙ, in the gas"], "method": {"structure": "The lowest form found of the neutral, a singlet, from starts that the learned potential OrbMol-v2 proposed. It was relaxed in ωB97X-D3(BJ), in PySCF.", "cross_section": "The binary-encounter-Bethe (BEB) model of Kim and Rudd (Phys. Rev. A 50, 3954), a formula with no fitted constant, on the binding and kinetic energies of Hartree–Fock orbitals from PySCF 2.15.1. Those are in def2-TZVP. The level with the largest share (86%) of the orbital that ωB97X-D3(BJ)'s ion lacks is moved to ωB97M-V's vertical ionisation energy, as is any that lies above that, and the others keep Hartree–Fock's energies, which are often too deep. The rates depend strongly on those levels, so they're rougher than the peak. It's the total over all the ions that a collision gives, but leaves out excitation followed by autoionisation. Orbitals of like energies are listed together. Atoms beyond Ne have that basis uncontracted, and SBKJC core potentials, after Huo and Kim (Chem. Phys. Lett. 319, 576). Ionisation from those cores is left out.", "on_G₀W₀'s_levels": "The same sum, on ωB97X-D3(BJ)'s orbitals in that basis, with their binding energies from PySCF's G₀W₀ (density-fitted, by analytic continuation), and with no level moved. Each estimates a band of the photoelectron spectrum, without spin–orbit coupling, though beyond about 20 eV a real band often breaks up into satellites. Levels that DFT puts deeper than 40 eV only keep DFT's energies, and are marked so. A level's make-up is Löwdin's, in the free atoms' orbitals. Each spin has levels of its own, which only roughly stand for the ion's multiplets.", "dipole_and_polarisability": "ωB97M-V without its VV10 term, in PySCF, with all electrons in x2c-TZVPPall and diffuse functions. The polarisability is the electronic part alone, from the dipole in small static fields."}, "checks_against_measurements": ["On 1 measured peak cross section of a transition metal's compound, BEB on Hartree–Fock's levels is off by 0.30 Å² (2.0%), but that is too few to judge. BEB on G₀W₀'s levels is off by 9.7%.", "The rates, and the cross sections away from the peak, aren't checked.", "On 23 measured first photoelectron bands of transition metals' compounds (mostly closed shells), G₀W₀ is off by a mean of 0.25 eV (2.6%) and at most 0.7 eV, which passes the limit of 5% that was set beforehand. Their deeper levels aren't checked.", "On 16 measured polarisabilities (of hydrides, halides, three metallocenes and OsO4), ωB97M-V is off by a mean of 0.31 Å³ (3.6%), which passes the limit of 6% that was set beforehand, as do its trends. It had no case like this one, so this counts as unchecked."], "doubts": ["Some of these results are doubtful; see the notes after them."], "vertical_ionisation_energy_eV": {"ωB97M-V": 8.92, "PBE0-D3(BJ)": 8.77, "r²SCAN-D4": 8.69, "B2GP-PLYP-D3(BJ)": 8.94, "CCSD(T)": 8.84}, "Hartree–Fock_orbitals_[binding_eV,kinetic_eV,electrons]": [[10.6, 40.2, 2, "moved to the ionisation energy"], [11.3, 22.6, 4], [13.0, 32.3, 2], [18.2, 83.0, 4], [18.7, 78.1, 4], [19.4, 79.2, 2], [20.1, 79.8, 2], [25.0, 15.8, 2], [43.0, 106.4, 4], [56.3, 50.1, 4], [57.3, 50.1, 2], [96.8, 36.7, 2], [716.1, 1013.4, 4]], "BEB_cross_section_Å²": {"10 eV": 0.162, "12 eV": 0.626, "15 eV": 1.87, "20 eV": 3.7, "30 eV": 6.6, "50 eV": 8.98, "70 eV": 9.6, "100 eV": 9.51, "200 eV": 7.86, "500 eV": 4.82, "1000 eV": 2.98}, "its_peak": {"eV": 80, "Å²": 9.65}, "BEB_rate_coefficient_for_Maxwellian_electrons_m³_per_s": {"kT = 2 eV": {"value": 3.4e-16, "with_the_methods'_highest_and_lowest_ionisation_energies": [3.4e-16, 3.7e-16]}, "kT = 3 eV": {"value": 2.4e-15, "with_the_methods'_highest_and_lowest_ionisation_energies": [2.4e-15, 2.6e-15]}, "kT = 5 eV": {"value": 1.4e-14, "with_the_methods'_highest_and_lowest_ionisation_energies": [1.4e-14, 1.5e-14]}, "kT = 10 eV": {"value": 6.9e-14, "with_the_methods'_highest_and_lowest_ionisation_energies": [6.9e-14, 7e-14]}}, "on_G₀W₀'s_levels": {"G₀W₀_levels_[binding_eV,kinetic_eV,electrons,make-up]": [[8.6, 35.8, 2, "67% W 5d, 27% W 6s"], [11.1, 26.8, 2, "77% S 3p"], [11.3, 23.8, 2, "67% S 3p, 29% W 5d"], [12.3, 32.3, 2, "67% S 3p"], [16.0, 84.3, 4, "97% F 2p"], [16.4, 78.4, 4, "88% F 2p"], [17.2, 78.5, 2, "79% F 2p"], [17.8, 80.4, 2, "83% F 2p"], [21.4, 15.5, 2, "82% S 3s"], [37.0, 108.1, 4, "90% F 2s"], [50.9, 50.0, 4, "98% W 5p", "DFT's"], [51.8, 50.0, 2, "95% W 5p", "DFT's"], [86.9, 37.3, 2, "98% W 5s", "DFT's"], [674.9, 1012.9, 4, "100% F 1s", "DFT's"]], "BEB_cross_section_Å²": {"10 eV": 0.243, "12 eV": 0.779, "15 eV": 2.13, "20 eV": 4.36, "30 eV": 7.63, "50 eV": 10.2, "70 eV": 10.8, "100 eV": 10.7, "200 eV": 8.77, "500 eV": 5.34, "1000 eV": 3.29}, "its_peak": {"eV": 78, "Å²": 10.9}, "BEB_rate_coefficient_for_Maxwellian_electrons_m³_per_s": {"kT = 2 eV": 4.2e-16, "kT = 3 eV": 2.9e-15, "kT = 5 eV": 1.7e-14, "kT = 10 eV": 7.9e-14}, "agreement": "Its first level, at 8.63 eV, is 2% below ωB97M-V's vertical ionisation energy without its spin–orbit shift. Its peak is 13% above that on Hartree–Fock's levels, and its rate at kT = 3 eV is 20% above theirs."}, "in_ωB97M-V": {"dipole_moment_D": 0.79, "mean_polarisability_Å³": 9.21}, "atoms_in_ωB97X-D3(BJ)_Å": "W 0.000 0.000 0.000; S -0.397 1.056 -1.741; F -1.395 -0.071 1.187; F 1.689 -0.707 0.100", "notes_on_the_results": {"doubts": ["In the reference determinant of B2GP-PLYP-D3(BJ), WSF2⁺ at the neutral's structure is a mixture of spins (⟨S²⟩ is 0.96, against 0.75 for a pure doublet), which makes B2GP-PLYP-D3(BJ) less sure."]}, "run_times": ["ωB97X-D3(BJ) relaxations of a neutral species, with its vibrations, and its single points in four functionals and with spin–orbit coupling, and its ions at that structure, its Hartree–Fock orbitals and its dipole in small fields, in PySCF (4 atoms): 712 s on 4 vCPUs (AMD EPYC).", "ωB97X-D3(BJ) single points of a neutral and its cation, with the neutral's Hartree–Fock orbitals and G0W0 levels, in PySCF (4 atoms): 85 s on 4 vCPUs (AMD EPYC)."]}